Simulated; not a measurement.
{"formula": "KGaSnSe4", "space_group": "I222", "property": "an insulator's gap by GW with its levels iterated, and r²SCAN's screening held", "method": {"name": "evGW₀, starting from the crystal as relaxed in r²SCAN+rVV10", "program": "VASP 6.6.1; our DFT code", "as_run": ["evGW₀, by VASP on top of our DFT code's G₀W₀, on the structure that r²SCAN+rVV10 relaxed in our DFT code, without spin–orbit coupling or phonons. The levels in G are iterated, while the orbitals and the screening stay r²SCAN's."], "by_quantity": ["band gap, least direct gap: evGW₀"], "in_general": "The quasiparticle levels are put back into the Green's function until they reproduce themselves, while the orbitals and the screening stay r²SCAN's. That suits s and p semiconductors, and fails where r²SCAN's bands are poor. Spin–orbit coupling and phonons are left out. On nine simple solids it missed measured gaps, with phonons' effect removed, by 0.1 eV on average and 0.4 at worst. Our DFT code calculates the first step and VASP the further cycles. Our own scripts extrapolate the first step in plane waves and k-points, add the cycles' change, and interpolate onto denser bands.", "caveats": ["The real crystal is tetragonal, of the TlSe type, with Ga and Sn mixed on one site and half its K sites empty. This is an ordered model of it, in I222."]}, "notes": ["evGW₀, by VASP on top of our DFT code's G₀W₀, on the structure that r²SCAN+rVV10 relaxed in our DFT code, without spin–orbit coupling or phonons. The levels in G are iterated, while the orbitals and the screening stay r²SCAN's."], "values": {"band_gap_by_evGW₀_in_eV": 3.47, "least_direct_gap_by_evGW₀_in_eV": 3.52}, "structure": {"cell": {"a": 6.434, "b": 8.118, "c": 8.126}, "sites": [["K", "2a", 0, 0, 0], ["Ga", "2c", 0, 0, 0.5], ["Sn", "2d", 0, 0.5, 0], ["Se", "8k", 0.2368, 0.1676, 0.662]], "relaxed_in": "r²SCAN+rVV10", "starting_structure": "a guess, made by ordering the partly filled sites of an entry of the Crystallography Open Database"}, "notes_on_the_results": {"notes": ["Band gap by evGW₀: 3.47 eV, indirect, from a point near k = (0, 0.29, 0.26) to the zone-boundary point k = (0, 0, 1). The least direct gap is 3.52 eV, at the zone-boundary point k = (0, 0, 1). Other k-points, in another valley or along a flat band, lie so near an edge in energy that whether the gap is direct is too close to tell. Taken at face value, the valence band is 0.05 eV lower at the zone-boundary point k = (0, 0, 1) than at a point near k = (0, 0.29, 0.26). Here k is in the reciprocal axes of the conventional cell.", "Between the two edge states r²SCAN gives a gap of 2.04 eV, one step of GW from it gives 3.27 and evGW₀ gives 3.47.", "One step keeps only the share Z of the correction, 0.77 at the top and 0.80 at the bottom, and iterating the levels restores part of the rest.", "Convergence: the first step is our DFT code's, extrapolated in its k-mesh and basis, with a remainder that is fitted to higher cutoffs in small cells. What the cycles add to it is VASP's, on 8 k-points with the screening cut off at 100 eV. The numerical error is about ±0.08 eV, its largest part from the first step's extrapolations.", "Spin–orbit coupling changes r²SCAN's gap by under 0.02 eV, which isn't included."], "on_the_method": {"caveats": ["The numerical error is about ±0.08 eV, its largest part from the first step's extrapolations."], "uncertainty_of_the_calculation": {"band gap": "0.08 eV"}}}, "run_times": {"this_calculation": ["Our DFT code, G₀W₀@r²SCAN quasiparticle energies with their ground state, 4 runs (7 atoms): from 8 s (4 k-points, 532 bands, 100 eV screening cutoff) to 31 s (24 k-points, 532 bands, 100 eV screening cutoff) on 4 vCPUs (AMD EPYC), summing to 84 s.", "Our DFT code, G₀W₀@r²SCAN quasiparticle energies with their ground state, 2 runs (7 atoms): 23 s (4×4×4 k-mesh, 532 bands, 100 eV screening cutoff) and 43 s (4 k-points, 2,078 bands, 260 eV screening cutoff) on 16 vCPUs.", "Our DFT code, r²SCAN+rVV10 single point with band energies (7 atoms, 45 k-points, bands at 5 k-points): 5 s on 4 vCPUs (AMD EPYC).", "Our DFT code, r²SCAN single point, 2 runs (7 atoms): 6 s (45 k-points) and 10 s (192 k-points) on 4 vCPUs (AMD EPYC).", "Our DFT code, r²SCAN single point with band energies, 3 runs (7 atoms, 45 k-points): from 4 s (bands at 1 k-point) to 10 s (bands at 51 k-points) on 4 vCPUs (AMD EPYC), summing to 20 s.", "Our DFT code, r²SCAN+SOC single point with band energies (7 atoms, 45 k-points, with a search for the band edges over many further k-points): 28 s on 16 vCPUs (AMD EPYC)."]}}